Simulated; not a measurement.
{"formula": "Ba2Pd3GaSn4", "space_group": "P-4m2", "property": "plasma frequency and Fermi velocity", "method": {"name": "r²SCAN", "program": "The DFT code and BoltzTraP2 26.3.1", "known_error": "In our tests on 28 metals, its plasma frequencies missed the measured ones by 13% in the median and were mostly too high, most of all in the magnets Fe and FeSn, at 1.7 and 2.6 times the measured."}, "notes": ["BoltzTraP2 interpolated the bands from 544 irreducible k-points. The sums over the Fermi surface are at 300 K, without spin–orbit coupling. The plasma frequency is Drude's, unscreened. All electrons are taken to have one mean free path λ, which isn't calculated. Correlations that make electrons heavier are left out."], "structure": {"cell": {"a": 4.724, "c": 11.125}, "sites": [["Ba", "2g", 0, 0.5, 0.247], ["Pd", "1a", 0, 0, 0], ["Pd", "2g", 0, 0.5, 0.6237], ["Ga", "1b", 0.5, 0.5, 0], ["Sn", "1c", 0.5, 0.5, 0.5], ["Sn", "1d", 0, 0, 0.5], ["Sn", "2g", 0, 0.5, 0.8685]], "relaxed_in": "r²SCAN", "starting_structure": "a calculated one from the Alexandria database"}, "values": {"plasma_frequency_eV": 4.37, "rms_fermi_velocity_1e5_m_per_s": 6.54, "resistivity_times_mean_free_path_1e-16_ohm_m2": 17.3, "lowest_plasma_frequency_eV": 2.68, "highest_plasma_frequency_eV": 5.01, "resistivity_times_mean_free_path_along_best_axis_1e-16_ohm_m2": 13.3, "resistivity_times_mean_free_path_along_worst_axis_1e-16_ohm_m2": 43.4}, "ground_state": {"method": "r²SCAN", "program": "dft", "energy_above_hull_meV_per_atom": 38, "magnetic_order": "none"}, "notes_on_the_results": {"notes": ["The plasma frequency is 5.01 eV in the ab plane and 2.68 along c, with a root mean square of 4.37. On their own k-mesh, these sums have 0.43 states per eV and atom at the Fermi level.", "The resistivity times λ is 13.3 × 10⁻¹⁶ Ω m² in the ab plane and 43.4 along c, with a harmonic mean of 17.3."]}, "run_times": {"this_property": ["r²SCAN single point with band energies (10 atoms, 196 k-points, bands at 40 k-points): 26 s on 4 vCPUs (AMD EPYC).", "r²SCAN single point with band energies, 6 runs (10 atoms, 196 k-points): from 16 s (bands at 92 k-points) to 49 s (bands at 320 k-points) on 16 vCPUs (AMD EPYC), summing to 3.2 min.", "BoltzTraP2, band interpolation and Boltzmann transport, 4 runs (10 atoms, 6 bands): from 3 s (40 irreducible k-points) to 6 s (544 irreducible k-points) on 4 vCPUs (AMD EPYC), summing to 17 s.", "Together these used 54 vCPU-minutes."]}}